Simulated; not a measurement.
{"series": "exchange with a surface group, as the face changes (reaction: SiHCl₃(g) + H* → SiHCl₂* + HCl(g); crystal: Si; cover of the other sites: H)", "what_changes": "the face", "about": "These values are gathered from the members' own records, and the series may have further members that aren't given here. A pair of members is compared in the methods that have both. The methods disagree on it if two put it in opposite orders, each by more than any stated margin, and it's otherwise too close to tell if one is within that margin. Signs are counted likewise. A percentage is null where the mean size is within the margin. Agreement between methods doesn't show that they're right.", "quantities": [{"quantity": "the barrier from the lowest earlier minimum on the surface to the saddle, in eV", "methods_and_checks": ["Plane-wave PAW DFT on slabs in the DFT code, with no zero-point terms. A learned potential proposed the structures, r²SCAN+rVV10 converged them, and any other method is a single point on those. This sort of step hasn't been checked against measurements. Where 17 of our saddles' energies from the gas were set against experiments, mostly for small molecules on silicon and metals, r²SCAN+rVV10 was off by 0.38 eV on average (70% of their mean size), and too low in 16. On the same structures the error was 0.30 eV (55%) in rev-vdW-DF2, 0.28 eV (51%) in RPBE. RPBE has no dispersion term, so can put a state that dispersion binds, as it does a large adsorbed molecule, far too high. The methods' agreement is therefore also counted without it. A value “on a cluster” is a hybrid's on the slab, corrected to the named method on a cluster that is cut from it, and so isn't independent of that hybrid's."], "members": [{"member": "(001)-2×1 with rebonded SB steps, at a surface Si atom that is rebonded to a step", "r²SCAN+rVV10": 1.89, "CCSD(T) on a cluster": 2.16, "HSE06-D3(BJ)": 1.87, "rev-vdW-DF2": 1.72, "RPBE": 2.12, "ωB97M-V": 2.12}, {"member": "(001)-2×1 with unrebonded SB steps, at a surface Si atom at a step's edge", "r²SCAN+rVV10": 2.37, "CCSD(T) on a cluster": 2.66, "HSE06-D3(BJ)": 2.33, "rev-vdW-DF2": 2.25, "RPBE": 2.8, "ωB97M-V": 2.65}, {"member": "(001)-2×1, at a surface Si atom", "r²SCAN+rVV10": 1.94, "CCSD(T) on a cluster": 2.18, "HSE06-D3(BJ)": 1.91, "rev-vdW-DF2": 1.8, "RPBE": 2.38, "ωB97M-V": 2.13}, {"member": "(110), at a surface Si atom", "r²SCAN+rVV10": 2.48, "CCSD(T) on a cluster": 2.81, "HSE06-D3(BJ)": 2.43, "rev-vdW-DF2": 2.34, "RPBE": 2.8, "ωB97M-V": 2.81}], "agreement": {"margin": 0.03, "all methods but CCSD(T) on a cluster and RPBE": {"on_each_member's_sign": {"agree": 4, "disagree": 0}, "on_each_pair's_order": {"agree": 5, "disagree": 0, "too_close_to_tell": 1}}, "all methods": {"on_each_member's_sign": {"agree": 4, "disagree": 0}, "on_each_pair's_order": {"agree": 4, "disagree": 0, "too_close_to_tell": 2}}, "HSE06-D3(BJ) against r²SCAN+rVV10": {"on_each_member's_sign": {"agree": 4, "disagree": 0}, "on_each_pair's_order": {"agree": 6, "disagree": 0}, "mean_difference": -0.035, "mean_absolute_difference_as_percent_of_the_mean_size": 1.6, "mean_absolute_difference_in_changes_between_members_as_percent_of_their_mean_size": 4.5}, "rev-vdW-DF2 against r²SCAN+rVV10": {"on_each_member's_sign": {"agree": 4, "disagree": 0}, "on_each_pair's_order": {"agree": 6, "disagree": 0}, "mean_difference": -0.143, "mean_absolute_difference_as_percent_of_the_mean_size": 6.6, "mean_absolute_difference_in_changes_between_members_as_percent_of_their_mean_size": 6.8}, "ωB97M-V against r²SCAN+rVV10": {"on_each_member's_sign": {"agree": 4, "disagree": 0}, "on_each_pair's_order": {"agree": 5, "disagree": 0, "too_close_to_tell": 1}, "mean_difference": 0.258, "mean_absolute_difference_as_percent_of_the_mean_size": 11.9, "mean_absolute_difference_in_changes_between_members_as_percent_of_their_mean_size": 21.4}, "CCSD(T) on a cluster against r²SCAN+rVV10": {"on_each_member's_sign": {"agree": 4, "disagree": 0}, "on_each_pair's_order": {"agree": 5, "disagree": 0, "too_close_to_tell": 1}, "mean_difference": 0.283, "mean_absolute_difference_as_percent_of_the_mean_size": 13.0, "mean_absolute_difference_in_changes_between_members_as_percent_of_their_mean_size": 13.2}, "RPBE against r²SCAN+rVV10": {"on_each_member's_sign": {"agree": 4, "disagree": 0}, "on_each_pair's_order": {"agree": 5, "disagree": 0, "too_close_to_tell": 1}, "mean_difference": 0.355, "mean_absolute_difference_as_percent_of_the_mean_size": 16.4, "mean_absolute_difference_in_changes_between_members_as_percent_of_their_mean_size": 33.6}}}, {"quantity": "the largest rise on the whole way from the reactants to the products, any desorption included, in eV", "methods_and_checks": ["Plane-wave PAW DFT on slabs in the DFT code, with no zero-point terms. A learned potential proposed the structures, r²SCAN+rVV10 converged them, and any other method is a single point on those. This sort of step hasn't been checked against measurements. Where 17 of our saddles' energies from the gas were set against experiments, mostly for small molecules on silicon and metals, r²SCAN+rVV10 was off by 0.38 eV on average (70% of their mean size), and too low in 16. On the same structures the error was 0.30 eV (55%) in rev-vdW-DF2, 0.28 eV (51%) in RPBE. RPBE has no dispersion term, so can put a state that dispersion binds, as it does a large adsorbed molecule, far too high. The methods' agreement is therefore also counted without it. A value “on a cluster” is a hybrid's on the slab, corrected to the named method on a cluster that is cut from it, and so isn't independent of that hybrid's."], "members": [{"member": "(001)-2×1 with rebonded SB steps, at a surface Si atom that is rebonded to a step", "r²SCAN+rVV10": 1.89, "CCSD(T) on a cluster": 2.16, "HSE06-D3(BJ)": 1.87, "rev-vdW-DF2": 1.72, "RPBE": 2.48, "ωB97M-V": 2.12}, {"member": "(001)-2×1 with unrebonded SB steps, at a surface Si atom at a step's edge", "r²SCAN+rVV10": 2.37, "CCSD(T) on a cluster": 2.66, "HSE06-D3(BJ)": 2.33, "rev-vdW-DF2": 2.25, "RPBE": 3.03, "ωB97M-V": 2.65}, {"member": "(001)-2×1, at a surface Si atom", "r²SCAN+rVV10": 1.94, "CCSD(T) on a cluster": 2.18, "HSE06-D3(BJ)": 1.91, "rev-vdW-DF2": 1.8, "RPBE": 2.62, "ωB97M-V": 2.13}, {"member": "(110), at a surface Si atom", "r²SCAN+rVV10": 2.48, "CCSD(T) on a cluster": 2.81, "HSE06-D3(BJ)": 2.43, "rev-vdW-DF2": 2.34, "RPBE": 2.96, "ωB97M-V": 2.81}], "agreement": {"margin": 0.03, "all methods but CCSD(T) on a cluster and RPBE": {"on_each_member's_sign": {"agree": 4, "disagree": 0}, "on_each_pair's_order": {"agree": 5, "disagree": 0, "too_close_to_tell": 1}}, "all methods": {"on_each_member's_sign": {"agree": 4, "disagree": 0}, "on_each_pair's_order": {"agree": 4, "disagree": 1, "too_close_to_tell": 1}}, "HSE06-D3(BJ) against r²SCAN+rVV10": {"on_each_member's_sign": {"agree": 4, "disagree": 0}, "on_each_pair's_order": {"agree": 6, "disagree": 0}, "mean_difference": -0.035, "mean_absolute_difference_as_percent_of_the_mean_size": 1.6, "mean_absolute_difference_in_changes_between_members_as_percent_of_their_mean_size": 4.5}, "rev-vdW-DF2 against r²SCAN+rVV10": {"on_each_member's_sign": {"agree": 4, "disagree": 0}, "on_each_pair's_order": {"agree": 6, "disagree": 0}, "mean_difference": -0.143, "mean_absolute_difference_as_percent_of_the_mean_size": 6.6, "mean_absolute_difference_in_changes_between_members_as_percent_of_their_mean_size": 6.8}, "ωB97M-V against r²SCAN+rVV10": {"on_each_member's_sign": {"agree": 4, "disagree": 0}, "on_each_pair's_order": {"agree": 5, "disagree": 0, "too_close_to_tell": 1}, "mean_difference": 0.258, "mean_absolute_difference_as_percent_of_the_mean_size": 11.9, "mean_absolute_difference_in_changes_between_members_as_percent_of_their_mean_size": 21.4}, "CCSD(T) on a cluster against r²SCAN+rVV10": {"on_each_member's_sign": {"agree": 4, "disagree": 0}, "on_each_pair's_order": {"agree": 5, "disagree": 0, "too_close_to_tell": 1}, "mean_difference": 0.283, "mean_absolute_difference_as_percent_of_the_mean_size": 13.0, "mean_absolute_difference_in_changes_between_members_as_percent_of_their_mean_size": 13.2}, "RPBE against r²SCAN+rVV10": {"on_each_member's_sign": {"agree": 4, "disagree": 0}, "on_each_pair's_order": {"agree": 5, "disagree": 1}, "mean_difference": 0.603, "mean_absolute_difference_as_percent_of_the_mean_size": 27.8, "mean_absolute_difference_in_changes_between_members_as_percent_of_their_mean_size": 30.5}}}, {"quantity": "the saddle's energy from the gas, in eV", "methods_and_checks": ["Plane-wave PAW DFT on slabs in the DFT code, with no zero-point terms. A learned potential proposed the structures, r²SCAN+rVV10 converged them, and any other method is a single point on those. This sort of step hasn't been checked against measurements. Where 17 of our saddles' energies from the gas were set against experiments, mostly for small molecules on silicon and metals, r²SCAN+rVV10 was off by 0.38 eV on average (70% of their mean size), and too low in 16. On the same structures the error was 0.30 eV (55%) in rev-vdW-DF2, 0.28 eV (51%) in RPBE. RPBE has no dispersion term, so can put a state that dispersion binds, as it does a large adsorbed molecule, far too high. The methods' agreement is therefore also counted without it. A value “on a cluster” is a hybrid's on the slab, corrected to the named method on a cluster that is cut from it, and so isn't independent of that hybrid's."], "members": [{"member": "(001)-2×1 with rebonded SB steps, at a surface Si atom that is rebonded to a step", "r²SCAN+rVV10": 1.56, "CCSD(T) on a cluster": 1.73, "HSE06-D3(BJ)": 1.39, "rev-vdW-DF2": 1.4, "RPBE": 2.48, "ωB97M-V": 1.67}, {"member": "(001)-2×1 with unrebonded SB steps, at a surface Si atom at a step's edge", "r²SCAN+rVV10": 2.07, "CCSD(T) on a cluster": 2.28, "HSE06-D3(BJ)": 1.88, "rev-vdW-DF2": 1.94, "RPBE": 3.03, "ωB97M-V": 2.25}, {"member": "(001)-2×1, at a surface Si atom", "r²SCAN+rVV10": 1.64, "CCSD(T) on a cluster": 1.8, "HSE06-D3(BJ)": 1.46, "rev-vdW-DF2": 1.5, "RPBE": 2.62, "ωB97M-V": 1.75}, {"member": "(110), at a surface Si atom", "r²SCAN+rVV10": 2.21, "CCSD(T) on a cluster": 2.49, "HSE06-D3(BJ)": 2.05, "rev-vdW-DF2": 2.07, "RPBE": 2.96, "ωB97M-V": 2.48}], "agreement": {"margin": 0.03, "all methods but CCSD(T) on a cluster and RPBE": {"on_each_member's_sign": {"agree": 4, "disagree": 0}, "on_each_pair's_order": {"agree": 6, "disagree": 0}}, "all methods": {"on_each_member's_sign": {"agree": 4, "disagree": 0}, "on_each_pair's_order": {"agree": 5, "disagree": 1}}, "HSE06-D3(BJ) against r²SCAN+rVV10": {"on_each_member's_sign": {"agree": 4, "disagree": 0}, "on_each_pair's_order": {"agree": 6, "disagree": 0}, "mean_difference": -0.175, "mean_absolute_difference_as_percent_of_the_mean_size": 9.4, "mean_absolute_difference_in_changes_between_members_as_percent_of_their_mean_size": 4.2}, "rev-vdW-DF2 against r²SCAN+rVV10": {"on_each_member's_sign": {"agree": 4, "disagree": 0}, "on_each_pair's_order": {"agree": 6, "disagree": 0}, "mean_difference": -0.143, "mean_absolute_difference_as_percent_of_the_mean_size": 7.6, "mean_absolute_difference_in_changes_between_members_as_percent_of_their_mean_size": 3.8}, "ωB97M-V against r²SCAN+rVV10": {"on_each_member's_sign": {"agree": 4, "disagree": 0}, "on_each_pair's_order": {"agree": 6, "disagree": 0}, "mean_difference": 0.168, "mean_absolute_difference_as_percent_of_the_mean_size": 9.0, "mean_absolute_difference_in_changes_between_members_as_percent_of_their_mean_size": 23.1}, "CCSD(T) on a cluster against r²SCAN+rVV10": {"on_each_member's_sign": {"agree": 4, "disagree": 0}, "on_each_pair's_order": {"agree": 6, "disagree": 0}, "mean_difference": 0.205, "mean_absolute_difference_as_percent_of_the_mean_size": 11.0, "mean_absolute_difference_in_changes_between_members_as_percent_of_their_mean_size": 16.8}, "RPBE against r²SCAN+rVV10": {"on_each_member's_sign": {"agree": 4, "disagree": 0}, "on_each_pair's_order": {"agree": 5, "disagree": 1}, "mean_difference": 0.903, "mean_absolute_difference_as_percent_of_the_mean_size": 48.3, "mean_absolute_difference_in_changes_between_members_as_percent_of_their_mean_size": 30.7}}}, {"quantity": "the adsorption energy, in eV", "methods_and_checks": ["Plane-wave PAW DFT on slabs in the DFT code, with no zero-point terms. A learned potential proposed the structures, r²SCAN+rVV10 converged them, and any other method is a single point on those. This sort of step hasn't been checked against measurements. Where 17 of our saddles' energies from the gas were set against experiments, mostly for small molecules on silicon and metals, r²SCAN+rVV10 was off by 0.38 eV on average (70% of their mean size), and too low in 16. On the same structures the error was 0.30 eV (55%) in rev-vdW-DF2, 0.28 eV (51%) in RPBE. RPBE has no dispersion term, so can put a state that dispersion binds, as it does a large adsorbed molecule, far too high. The methods' agreement is therefore also counted without it. A value “on a cluster” is a hybrid's on the slab, corrected to the named method on a cluster that is cut from it, and so isn't independent of that hybrid's."], "members": [{"member": "(001)-2×1 with rebonded SB steps, at a surface Si atom that is rebonded to a step", "r²SCAN+rVV10": -0.33, "CCSD(T) on a cluster": -0.43, "HSE06-D3(BJ)": -0.48, "rev-vdW-DF2": -0.32, "RPBE": 0.36, "ωB97M-V": -0.45}, {"member": "(001)-2×1 with unrebonded SB steps, at a surface Si atom at a step's edge", "r²SCAN+rVV10": -0.31, "CCSD(T) on a cluster": -0.38, "HSE06-D3(BJ)": -0.45, "rev-vdW-DF2": -0.31, "RPBE": 0.23, "ωB97M-V": -0.39}, {"member": "(001)-2×1, at a surface Si atom", "r²SCAN+rVV10": -0.3, "CCSD(T) on a cluster": -0.37, "HSE06-D3(BJ)": -0.46, "rev-vdW-DF2": -0.3, "RPBE": 0.24, "ωB97M-V": -0.38}, {"member": "(110), at a surface Si atom", "r²SCAN+rVV10": -0.27, "CCSD(T) on a cluster": -0.32, "HSE06-D3(BJ)": -0.38, "rev-vdW-DF2": -0.27, "RPBE": 0.16, "ωB97M-V": -0.33}], "agreement": {"margin": 0.03, "all methods but CCSD(T) on a cluster and RPBE": {"on_each_member's_sign": {"agree": 4, "disagree": 0}, "on_each_pair's_order": {"agree": 2, "disagree": 0, "too_close_to_tell": 4}}, "all methods": {"on_each_member's_sign": {"agree": 0, "disagree": 4}, "on_each_pair's_order": {"agree": 0, "disagree": 5, "too_close_to_tell": 1}}, "HSE06-D3(BJ) against r²SCAN+rVV10": {"on_each_member's_sign": {"agree": 4, "disagree": 0}, "on_each_pair's_order": {"agree": 2, "disagree": 0, "too_close_to_tell": 4}, "mean_difference": -0.14, "mean_absolute_difference_as_percent_of_the_mean_size": 46.3, "mean_absolute_difference_in_changes_between_members_as_percent_of_their_mean_size": 84.2}, "rev-vdW-DF2 against r²SCAN+rVV10": {"on_each_member's_sign": {"agree": 4, "disagree": 0}, "on_each_pair's_order": {"agree": 2, "disagree": 0, "too_close_to_tell": 4}, "mean_difference": 0.0025, "mean_absolute_difference_as_percent_of_the_mean_size": 0.8, "mean_absolute_difference_in_changes_between_members_as_percent_of_their_mean_size": 15.8}, "ωB97M-V against r²SCAN+rVV10": {"on_each_member's_sign": {"agree": 4, "disagree": 0}, "on_each_pair's_order": {"agree": 2, "disagree": 0, "too_close_to_tell": 4}, "mean_difference": -0.085, "mean_absolute_difference_as_percent_of_the_mean_size": 28.1, "mean_absolute_difference_in_changes_between_members_as_percent_of_their_mean_size": 94.7}, "CCSD(T) on a cluster against r²SCAN+rVV10": {"on_each_member's_sign": {"agree": 4, "disagree": 0}, "on_each_pair's_order": {"agree": 2, "disagree": 0, "too_close_to_tell": 4}, "mean_difference": -0.0725, "mean_absolute_difference_as_percent_of_the_mean_size": 24.0, "mean_absolute_difference_in_changes_between_members_as_percent_of_their_mean_size": 78.9}, "RPBE against r²SCAN+rVV10": {"on_each_member's_sign": {"agree": 0, "disagree": 4}, "on_each_pair's_order": {"agree": 0, "disagree": 2, "too_close_to_tell": 4}, "mean_difference": 0.55, "mean_absolute_difference_as_percent_of_the_mean_size": 181.8, "mean_absolute_difference_in_changes_between_members_as_percent_of_their_mean_size": 410.5}}}, {"quantity": "the reaction energy, in eV", "methods_and_checks": ["Plane-wave PAW DFT on slabs in the DFT code, with no zero-point terms. A learned potential proposed the structures, r²SCAN+rVV10 converged them, and any other method is a single point on those. This sort of step hasn't been checked against measurements. Where 17 of our saddles' energies from the gas were set against experiments, mostly for small molecules on silicon and metals, r²SCAN+rVV10 was off by 0.38 eV on average (70% of their mean size), and too low in 16. On the same structures the error was 0.30 eV (55%) in rev-vdW-DF2, 0.28 eV (51%) in RPBE. RPBE has no dispersion term, so can put a state that dispersion binds, as it does a large adsorbed molecule, far too high. The methods' agreement is therefore also counted without it. A value “on a cluster” is a hybrid's on the slab, corrected to the named method on a cluster that is cut from it, and so isn't independent of that hybrid's."], "members": [{"member": "(001)-2×1 with rebonded SB steps, at a surface Si atom that is rebonded to a step", "r²SCAN+rVV10": 0.54, "CCSD(T) on a cluster": 0.45, "HSE06-D3(BJ)": 0.28, "rev-vdW-DF2": 0.43, "RPBE": 0.84, "ωB97M-V": 0.49}, {"member": "(001)-2×1 with unrebonded SB steps, at a surface Si atom at a step's edge", "r²SCAN+rVV10": 0.72, "HSE06-D3(BJ)": 0.42, "rev-vdW-DF2": 0.63, "RPBE": 1.18, "ωB97M-V": 0.66}, {"member": "(001)-2×1, at a surface Si atom", "r²SCAN+rVV10": 0.6, "CCSD(T) on a cluster": 0.5, "HSE06-D3(BJ)": 0.33, "rev-vdW-DF2": 0.5, "RPBE": 0.92, "ωB97M-V": 0.55}, {"member": "(110), at a surface Si atom", "r²SCAN+rVV10": 0.7, "HSE06-D3(BJ)": 0.44, "rev-vdW-DF2": 0.61, "RPBE": 1.05, "ωB97M-V": 0.65}], "agreement": {"margin": 0.03, "all methods but CCSD(T) on a cluster and RPBE": {"on_each_member's_sign": {"agree": 4, "disagree": 0}, "on_each_pair's_order": {"agree": 5, "disagree": 0, "too_close_to_tell": 1}}, "all methods": {"on_each_member's_sign": {"agree": 4, "disagree": 0}, "on_each_pair's_order": {"agree": 5, "disagree": 0, "too_close_to_tell": 1}}, "HSE06-D3(BJ) against r²SCAN+rVV10": {"on_each_member's_sign": {"agree": 4, "disagree": 0}, "on_each_pair's_order": {"agree": 5, "disagree": 0, "too_close_to_tell": 1}, "mean_difference": -0.272, "mean_absolute_difference_as_percent_of_the_mean_size": 42.6, "mean_absolute_difference_in_changes_between_members_as_percent_of_their_mean_size": 20.3}, "rev-vdW-DF2 against r²SCAN+rVV10": {"on_each_member's_sign": {"agree": 4, "disagree": 0}, "on_each_pair's_order": {"agree": 5, "disagree": 0, "too_close_to_tell": 1}, "mean_difference": -0.0975, "mean_absolute_difference_as_percent_of_the_mean_size": 15.2, "mean_absolute_difference_in_changes_between_members_as_percent_of_their_mean_size": 10.9}, "ωB97M-V against r²SCAN+rVV10": {"on_each_member's_sign": {"agree": 4, "disagree": 0}, "on_each_pair's_order": {"agree": 5, "disagree": 0, "too_close_to_tell": 1}, "mean_difference": -0.0525, "mean_absolute_difference_as_percent_of_the_mean_size": 8.2, "mean_absolute_difference_in_changes_between_members_as_percent_of_their_mean_size": 4.7}, "RPBE against r²SCAN+rVV10": {"on_each_member's_sign": {"agree": 4, "disagree": 0}, "on_each_pair's_order": {"agree": 5, "disagree": 0, "too_close_to_tell": 1}, "mean_difference": 0.358, "mean_absolute_difference_as_percent_of_the_mean_size": 55.9, "mean_absolute_difference_in_changes_between_members_as_percent_of_their_mean_size": 79.7}, "CCSD(T) on a cluster against r²SCAN+rVV10": {"on_each_member's_sign": {"agree": 2, "disagree": 0}, "on_each_pair's_order": {"agree": 1, "disagree": 0}, "mean_difference": -0.095, "mean_absolute_difference_as_percent_of_the_mean_size": 16.7, "mean_absolute_difference_in_changes_between_members_as_percent_of_their_mean_size": 16.7}}}]}